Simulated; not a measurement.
{"capacitor": "A film of wurtzite AlN (0001), 8 cation planes thick, at the polar bulk's lattice, between O-ended RuO₂(100) electrodes", "model": "It's a periodic stack at 0 K, which starts as one domain with abrupt, coherent interfaces, though the search may move their outermost anions. One slab of the electrode joins the film's top to the next image's bottom, which shorts the capacitor. The cell's area is 83.3 Å², each plane has 10 of the film's cations, and the electrodes are strained onto it. Unless a change is named, the film starts stoichiometric, in whole bilayers. Polarisation is counted from the flat, layered form's, so it points to the metal-polar face.", "method": "Plane-wave PAW DFT in VASP 6.6.1 at 520 eV, with 2 irreducible k-points, Gaussian smearing of 0.15 eV and no spin. For each face the learned potential PET-MAD proposed structures, from a basin-hopping search of the registry and the outermost atoms' places, at one orientation of the electrode. Where it found several low ones, they were ranked by three DFT steps each, in a film of 6 cation planes whose middle was held as in the bulk. The whole stack's atoms and its third cell vector were then relaxed in r²SCAN+rVV10, with PET-MAD proposing the steps. Every other method is a single point on that structure. A barrier is the distance from the Fermi level to the film's band edge, extrapolated to its outermost cations along the straight line of the electrostatic potential at its middle's atoms, whose slope is the field. In a polar (001) fluorite that line is fitted with a tail from each face, which falls to 31% a plane, so its field is the one that the middle would have without the faces' distortions. r²SCAN+rVV10's edges are those of a crystal that repeats the film's middle, on a Γ-centred mesh and without spin–orbit coupling. Each other method's edges are those, moved by its difference from r²SCAN+rVV10 in the bulk. r²SCAN+rVV10, PBEsol, LDA and RPBE, whose gaps are too small, are each self-consistent in the whole stack, as is TASK, whose gap is wider. The values with HSE06's edges keep r²SCAN+rVV10's potential and Fermi level in the stack. The polarisation is the Berry phase of the crystal that repeats the middle, and the displacement field adds the electrons' response to the film's field, by PBEsol's optical permittivity. A layer's offset is null where it lacks a fifth or more of the bulk's anions. A contact is a pair within 1.2 times the sum of its covalent radii, and isn't a bond where anions lie between two metals.", "known_errors": "These ideal interfaces miss our marks against measured ones, which are rough, oxidised and full of defects. Our 52 barriers with HSE06's edges are a mean of 0.6 eV (28%) off, counting three that we couldn't calculate as wholly wrong, and their changes between electrodes 0.47 eV (94%), with 71% of signs right. In GaN the Fermi level always came out too near the valence band, by up to 1.2 eV. In our own tests, HSE06 in the whole stack differed from its edges alone by a mean of 0.15 eV, and by up to 0.7 (25%). An electrode twice as thick moved two stacks' barriers by up to 0.07 eV (3%), and Quantum ESPRESSO matched VASP's PBEsol barriers to a mean of 0.01 eV (under 1%). The barriers' changes on switching also miss our mark. Eight are a mean of 0.7 eV (130%) from measured ones, which is worse than guessing no change. SrRuO₃'s screening length on BaTiO₃ is 2.1 and 3.4 times two measured ones. An electrode twice as thick moved two stacks' changes by 0.05 eV (14 and 10%). Faces of nearly the same energy can have very different barriers, and the search can miss a lower one. Between HfO₂, Hf₀.₅Zr₀.₅O₂ and ZrO₂ on one electrode, beyond the usual shift between those films, 30% of the barriers differed by over 0.25 eV (14% of their mean), and the worst by 2.5 eV, which can reverse the change on switching. So such a difference may come from the face that was found, and not from the film or electrode.", "doubts": ["Some of these results are doubtful; see the notes after them."], "the_film's_bulk": {"lattice": "stress-free", "atoms_in_its_cell": 4, "that_cell's_r²SCAN+rVV10_edges_A": [3.101, 3.101, 4.968], "angles_deg": [90.0, 90.0, 120.0], "gaps_eV": {"r²SCAN+rVV10": 4.93, "PBEsol": 4.22, "LDA": 4.32, "RPBE": 4.34, "TASK": 6.01, "HSE06": 5.67}, "the_polar_phase's_r²SCAN+rVV10_polarisation_across_the_film_uC_per_cm2": 135.2, "its_PBEsol_optical_permittivity": 4.7}, "the_electrodes": {"crystal": "rutile RuO₂", "face": "O-ended RuO₂(100)", "r²SCAN+rVV10_bulk_a_b_c_A": [4.474, 4.474, 3.113], "principal_strains_to_fit_the_film_percent": [1.3, -1.7], "atomic_planes": 15, "atoms_in_its_first_plane": {"O": 6}}, "on_switching": {"about": "The downward state is the upward one inverted. Each polarity has its own lowest interfaces, so these include any change in their bonding or registry, which a real electrode may not follow. The effective screening length is ε₀ times the barrier's change over the displacement field's, and is negative where that bonding outweighs the imperfect screening.", "either_electrode": {"electron_barrier_with_the_polarisation_pointing_away_less_towards_it_eV": {"r²SCAN+rVV10": 1.47, "PBEsol": 1.32, "LDA": 1.32, "RPBE": 1.38, "TASK": 1.65, "the_methods_agree_in_sign": "yes", "PBEsol_on_a_finer_k-mesh": 1.32, "r²SCAN+rVV10_with_spin": 1.5}, "r²SCAN+rVV10_effective_screening_length_A": 0.051}}, "polarised_upwards": {"outcome": "It stays polar, with 97% of the bulk's polarisation across its middle.", "between_the_outermost_cation_planes_A": 17.38, "barriers_at_the_bottom_and_top_eV": {"HSE06's edges on r²SCAN+rVV10's line-up": {"for_electrons": [3.86, 2.39], "for_holes": [1.78, 3.24]}, "r²SCAN+rVV10": {"for_electrons": [3.76, 2.29], "for_holes": [1.13, 2.6]}, "PBEsol": {"for_electrons": [3.15, 1.83], "for_holes": [1.03, 2.36]}, "LDA": {"for_electrons": [3.25, 1.93], "for_holes": [1.03, 2.35]}, "RPBE": {"for_electrons": [3.26, 1.88], "for_holes": [1.04, 2.42]}, "TASK": {"for_electrons": [4.72, 3.07], "for_holes": [1.25, 2.9]}, "PBEsol_on_a_finer_k-mesh": {"for_electrons": [3.15, 1.83], "for_holes": [1.03, 2.35]}, "r²SCAN+rVV10_with_spin": {"for_electrons": [3.73, 2.23], "for_holes": [1.16, 2.66]}}, "upward_field_in_the_film_MV_per_cm": {"r²SCAN+rVV10": -8.5, "PBEsol": -7.6, "LDA": -7.6, "RPBE": -7.9, "TASK": -9.5}, "r²SCAN+rVV10_in_the_middle": {"upward_polarisation_of_its_structure_at_no_field_uC_per_cm2": 130.8, "upward_displacement_field_uC_per_cm2": 127.3, "strain_across_the_film_percent": -0.5}, "r²SCAN+rVV10_cation_planes_from_the_bottom": {"height_A": [0.0, 2.52, 5.0, 7.47, 9.94, 12.41, 14.88, 17.38], "cations'_offset_above_their_layer's_anions_A": [1.21, 0.56, 0.56, 0.56, 0.56, 0.56, 0.56, 0.39], "that_offset_in_the_bulk_A": [0.59, 0.59, 0.59, 0.59, 0.59, 0.59, 0.59, 0.59], "states_at_the_Fermi_level_per_eV_and_cation": [0.0059, 0.00069, 9.3e-05, 1.2e-05, 1.2e-05, 9.2e-05, 0.00087, 0.0053], "cations'_mean_Bader_charge_e": [2.42, 2.4, 2.4, 2.4, 2.4, 2.4, 2.4, 2.39]}, "r²SCAN+rVV10_interfaces": {"bottom": {"outermost_cations_to_the_electrode's_first_plane_A": 2.32, "outermost_non-metals'_heights_beyond_those_cations_A": {"N": [0.41, 0.43, 0.52, 0.53, 0.55, 0.67, 1.78, 2.39, 2.42, 2.44]}, "bonds_between_non-metals": [{"pair": "N–N", "per_nm2": 1.2, "shortest_and_mean_A": [1.39, 1.39]}], "this_face_has_reacted": "The electrode took 4 of the film's N in each cell, against 10 of its cations in a plane.", "anions_that_changed_places": "In each cell, 4 of the electrode's O changed places with the film's N. The distance to the electrode, its buckling and its charge count each where it now lies, and the other values where it came from.", "Bader_charge_of_the_electrode's_nearer_half_e_per_nm2": -0.06, "outermost_non-metals'_mean_Bader_charges_e": {"N": -1.48}, "search": "PET-MAD relaxed 192 structures, and DFT tried 4. In J/m² over the chosen one they had 0.00, 0.07, 0.18, 0.24 in r²SCAN+rVV10, roughly, and 0.00, 0.05, 0.08, 0.25 on PET-MAD."}, "top": {"outermost_cations_to_the_electrode's_first_plane_A": 1.54, "that_plane's_buckling_A": 0.66, "outermost_non-metals'_heights_beyond_those_cations_A": {"N": [-0.66, -0.64, -0.63, -0.62, -0.62, -0.57, -0.57, -0.52, -0.39, 1.31]}, "this_face_has_reacted": "The electrode took 1 of the film's N in each cell, against 10 of its cations in a plane.", "anions_that_changed_places": "In each cell, 1 of the electrode's O changed places with the film's N. The distance to the electrode, its buckling and its charge count each where it now lies, and the other values where it came from.", "Bader_charge_of_the_electrode's_nearer_half_e_per_nm2": -7.32, "outermost_non-metals'_mean_Bader_charges_e": {"N": -2.33}, "search": "PET-MAD relaxed 192 structures, and DFT tried 4. In J/m² over the chosen one they had 0.00, 0.11, 0.07, 0.13 in r²SCAN+rVV10, roughly, and 0.00, 0.02, 0.03, 0.04 on PET-MAD."}}, "r²SCAN+rVV10_structure": {"formula": "N80Al80O60Ru30", "cell_A": [[0.0, 5.371, 0.0], [-15.503, 0.0, 0.0], [-5.958, -0.469, 32.248]], "only_these_atoms_are_printed": "those from 0.7 Å inside the outermost cations' planes to 3.7 Å outside"}}, "notes_on_the_results": {"doubts": ["In this stack, the bottom electrode's planes 1 and 2, counted from the film, rearranged, with atoms up to 1.3 Å (rms) from its crystal's sites.", "In this stack, the top electrode's plane 1, counted from the film, rearranged, with atoms 1.2 Å (rms) from its crystal's sites.", "In this stack, the bottom face reacted in the search and isn't abrupt, as the electrode took 4 of the film's N in each cell, against 10 of its cations in a plane.", "In this stack, the top face reacted in the search and isn't abrupt, as the electrode took 1 of the film's N in each cell, against 10 of its cations in a plane."]}, "run_times": ["r²SCAN+rVV10 relaxation of the film's bulk crystal in VASP (4 atoms): 126 s on 32 vCPUs (AMD EPYC).", "r²SCAN+rVV10, PBEsol, LDA, RPBE, TASK band edges of the film's bulk crystal in VASP (4 atoms): 22 s on 32 vCPUs (AMD EPYC).", "HSE06 band edges of the film's bulk crystal in VASP (4 atoms): 49 s on 32 vCPUs (AMD EPYC).", "r²SCAN+rVV10 Berry phases and PBEsol optical permittivity of the film's bulk crystal in VASP (4 atoms): 206 s on 32 vCPUs (Intel Xeon).", "r²SCAN+rVV10 relaxation of an electrode's bulk crystal in VASP (6 atoms): 665 s on 16 vCPUs (AMD EPYC).", "search for an interface's structure with the learned potential PET-MAD, 2 runs (170 atoms): 823 to 1,008 s each on 32 vCPUs (AMD EPYC).", "first relaxation of a capacitor with the learned potential PET-MAD, 8 runs (210 to 250 atoms): 22 to 25 s each on 8 vCPUs (AMD EPYC).", "r²SCAN+rVV10 relaxation of a capacitor in VASP, with steps from PET-MAD, 9 runs (210 to 250 atoms): 1,685 to 4,642 s each on 32 vCPUs (AMD EPYC, Intel Xeon).", "r²SCAN+rVV10 single point of a capacitor in VASP, with Bader charges by critic2 (250 atoms): 1,593 s on 32 vCPUs (AMD EPYC).", "PBEsol, LDA, RPBE single points of a capacitor in VASP (250 atoms): 1,312 s on 32 vCPUs (AMD EPYC).", "PBEsol single point of a capacitor in VASP (250 atoms): 1,507 s on 32 vCPUs (AMD EPYC).", "r²SCAN+rVV10 single point of a capacitor with spin in VASP (250 atoms): 4,933 s on 32 vCPUs (AMD EPYC).", "r²SCAN+rVV10 single point of a capacitor with spin in VASP, with no result: 14,939 s on 32 vCPUs (Intel Xeon).", "TASK single point of a capacitor in VASP (250 atoms): 1,098 s on 32 vCPUs (AMD EPYC).", "r²SCAN+rVV10 band edges and Berry phase of a crystal that repeats the film's middle in VASP (4 atoms): 37 s on 32 vCPUs (AMD EPYC)."]}